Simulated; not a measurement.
{"formula": "Ca2Cu3GaGe4", "space_group": "P-4m2", "property": "optical response and colour of a metal", "method": {"name": "r²SCAN", "program": "dft", "known_error": "In our tests on 21 metals, its reflectance near 633 nm missed the measured one by 4 percentage points in the median, but by 19 to 28 in copper, TiN and AuAl₂, and in an earlier test by 38 in VN."}, "notes": ["The spectrum is that of independent particles, without local fields or spin–orbit coupling. The free electrons' damping isn't calculated, but taken as 0.1 eV. The transitions between bands are smeared by 0.1 eV, and their lifetimes, which would smooth peaks and dips, are left out.", "A reflectance is a flat surface's at normal incidence, and the colour is that of its mirror reflection in daylight. They and ε are means over polarisations. The film is free-standing and has that mean ε, and the sunlight is AM1.5G. The sphere is far smaller than the wavelength, and a value for a range is a mean over photon energy. The dip is the lowest clear local minimum from 390 to 750 nm, and its place is only rough.", "r²SCAN puts the filled d bands of Cu too high, so any transitions from them begin too low, in a true metal by some tenths of an eV.", "The lowest plasmon is taken as the first energy at which ε₁ rises through zero with an ε₂ under 2, or under 5 if that zero is sharp. The strongest peak of energy loss can lie far higher. Over 8 eV ε₁ often grazes zero, so the plasmon can be many eV wide, and another zero could have counted. Its energy hasn't been tested against measurement."], "structure": {"cell": {"a": 4.059, "c": 10.715}, "sites": [["Ca", "2g", 0, 0.5, 0.2541], ["Cu", "1a", 0, 0, 0], ["Cu", "2g", 0, 0.5, 0.6348], ["Ga", "1b", 0.5, 0.5, 0], ["Ge", "1c", 0.5, 0.5, 0.5], ["Ge", "1d", 0, 0, 0.5], ["Ge", "2g", 0, 0.5, 0.8574]], "relaxed_in": "r²SCAN", "starting_structure": "a calculated one from the Alexandria database"}, "values": {"unscreened_plasma_energy_of_free_electrons_eV": 4.85, "least_unscreened_plasma_energy_over_polarisations_eV": 2.05, "polarisation_of_plasmon_and_onset": "across c", "lowest_plasmon_eV": 14.74, "interband_onset_eV": null, "reflectance_percent": {"450 nm": 50, "550 nm": 46, "633 nm": 48, "650 nm": 49}, "permittivity_at_633_nm": {"ε1": 5.5, "ε2": 16}, "dip_in_reflectance": {"wavelength_nm": 560, "reflectance_percent": 46}, "interband_ε2": {"0.5 eV": 39, "0.75 eV": 25, "1 eV": 18, "1.25 eV": 11, "1.5 eV": 13, "2 eV": 16, "3 eV": 17, "5 eV": 7.6}, "colour_CIELAB": {"L*": 74, "a*": 2, "b*": -4, "C*": 4}, "sunlight_absorbed_by_an_opaque_piece_percent": 44, "daylight_through_a_10_nm_film_percent": 26, "width_of_hyperbolic_range_eV": 0.13, "absorption_of_a_small_sphere_in_water_um2_per_um3": {"400 to 700 nm": 14, "700 to 1350 nm": 6.2}, "mean_interband_ε2_from_800_to_2500_nm": 19}, "ground_state": {"method": "r²SCAN", "program": "dft", "energy_above_hull_meV_per_atom": 21, "magnetic_order": "none"}, "notes_on_the_results": {"notes": ["The free electrons' plasma energy is 4.85 eV (5.8 across c and 2.0 along c). The plasmon is given for light polarised across c, where the crystal conducts best. That polarisation's ε₁ first rises through zero at 1.97 eV, but with an ε₂ of 12 that is too damped to count as a plasmon. The lowest zero that is sharp, or has little loss, is the plasmon at 14.74 eV.", "Up to 8 eV, the mean ε₂ of the transitions between bands has a local peak of 18 at 2.6 eV. For light polarised across c, the ε₂ of the transitions between bands is already over 1 at 0.3 eV, the lowest energy that is looked at, so no onset is given. A clear window, in which it stays under 1 just above the plasmon, is looked for only where the plasmon lies under 5 eV.", "At 633 nm, by axis, ε is −0.22 + 12i across c and 17 + 25i along c. Depending on the polarisation, it reflects 45% across c and 52% along c, a contrast of 7 points.", "The absorption of a small sphere of it in water has no strong, clear peak between 0.5 and 5 eV, but rises to 71 μm² per μm³ by 5 eV. The sphere's plasmon needs ε₁ near −3.5 and a small ε₂.", "From 1.17 eV to 1.30 eV the crystal is hyperbolic: ε₁ is negative for one polarisation and positive for another, and in both larger in size than ε₂. The loss matters least at 1.22 eV, where ε is −18 + 15i across c and 11 + 9.0i along c. Its lower end is set by the positive ε₁, and just beyond it ε is 10 + 10i along c. Its upper end is set by the negative ε₁, and just beyond it ε is −12 + 13i across c."]}, "run_times": {"this_property": ["r²SCAN single point with independent-particle optics (10 atoms, 324 k-points, 162-point k-mesh for the optics, 137 bands, k·p interpolation between the k-points): 96 s on 4 vCPUs (AMD EPYC)."]}}